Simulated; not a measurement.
{"formula": "NbO(PO4)", "space_group": "Pnma", "property": "electric field gradients and quadrupole couplings", "method": {"name": "r²SCAN", "program": "dft", "known_error": "In our tests on 74 crystals, 83 quadrupole couplings of various elements lay typically 10% from the measured ones, and within 25% four times in five, though small ones can be far off."}, "notes": ["The gradients are for atoms at rest. Vzz is the tensor's principal value of largest size. A coupling is the size of eQVzz/h, for the isotope's tabulated quadrupole moment Q (Stone, IAEA, INDC(NDS)-0833, 2021). A site's number counts its element's sites in the structure's order.", "The remaining notes are on the crystal's structure and ground state.", "The gap in r²SCAN is typically 20 to 30% too narrow, by our tests."], "caution": "Some of these results are doubtful; see the notes after them.", "structure": {"cell": {"a": 11.337, "b": 5.373, "c": 6.725}, "sites": [["Nb", "4c", 0.0624, 0.25, 0.1679], ["P", "4c", 0.3461, 0.25, 0.9726], ["O", "4a", 0, 0, 0], ["O", "4c", 0.2148, 0.25, 0.0286], ["O", "4c", 0.4179, 0.25, 0.1659], ["O", "8d", 0.1273, 0.5158, 0.3537]], "relaxed_in": "r²SCAN", "starting_structure": "a measured one from the Crystallography Open Database"}, "values": {"sites": {"Nb": {"Vzz_1e21_V_per_m2": 3.0, "asymmetry": 0.26, "Vzz_axis": "towards a neighbouring O", "isotope": "93Nb", "quadrupole_coupling_size_MHz": 23.2, "highest_NQR_line_MHz": 3.84}, "P": {"Vzz_1e21_V_per_m2": 0.76, "asymmetry": 0.99}, "O1": {"Vzz_1e21_V_per_m2": -1.51, "asymmetry": 0.96, "isotope": "17O", "quadrupole_coupling_size_MHz": 0.935, "highest_NQR_line_MHz": 0.249}, "O2": {"Vzz_1e21_V_per_m2": 9.82, "asymmetry": 0.05, "isotope": "17O", "quadrupole_coupling_size_MHz": 6.08, "highest_NQR_line_MHz": 1.82}, "O3": {"Vzz_1e21_V_per_m2": 9.7, "asymmetry": 0.1, "isotope": "17O", "quadrupole_coupling_size_MHz": 6.01, "highest_NQR_line_MHz": 1.8}, "O4": {"Vzz_1e21_V_per_m2": 9.87, "asymmetry": 0.02, "isotope": "17O", "quadrupole_coupling_size_MHz": 6.11, "highest_NQR_line_MHz": 1.83}}}, "ground_state": {"method": "r²SCAN", "program": "dft", "energy_above_hull_meV_per_atom": 0, "magnetic_order": "none"}, "notes_on_the_results": {"notes": ["By Löwdin's projections, Nb's d orbitals hold 2.90 electrons, and dxy + dx²−y² − (dxz + dyz)/2 − dz² is +0.05, with z along the axis of Vzz. These counts move charge from anions to cations, so they compare only between sites with like neighbours, and to about 0.03 electron. A positive imbalance makes Vzz more positive, but uneven p orbitals, which aren't counted, often outweigh it.", "Where the asymmetry is near 1, Vzz's sign and axis say little."]}, "run_times": {"this_property": ["r²SCAN single point with electric field gradients (28 atoms, 108 k-points): 8 s on 16 vCPUs (AMD EPYC).", "r²SCAN single point (28 atoms, 108 k-points): 12 s on 16 vCPUs (AMD EPYC).", "Together these used 5.3 vCPU-minutes."]}}